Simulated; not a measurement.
{"formula": "MnPd3Ga2", "space_group": "P2/m", "property": "altermagnetism and spin splitting", "method": {"name": "r²SCAN", "program": "dft", "known_error": "Its classing of a given order agreed with a second analysis for all 137 antiferromagnets in our tests, so it is as sure as the calculated order and structure."}, "notes": ["In the calculated order, spins are opposed in all of the Mn–Mn pairs at 2.81 Å and in none at 3.30 Å. The real crystal's pattern can be another.", "The remaining notes are on the crystal's structure and ground state.", "r²SCAN can give a metal moments that are too large, or that the real one lacks, and can choose the wrong order."], "structure": {"cell": {"a": 4.416, "b": 6.017, "c": 6.858, "beta": 105.77}, "sites": [["Mn", "2m", 0.1441, 0, 0.341], ["Pd", "2i", 0, 0.2568, 0], ["Pd", "4o", 0.3694, 0.2567, 0.679], ["Ga", "1d", 0.5, 0, 0], ["Ga", "1e", 0.5, 0.5, 0], ["Ga", "2n", 0.1444, 0.5, 0.3417]], "relaxed_in": "r²SCAN", "starting_structure": "a calculated one from the Alexandria database"}, "values": {"is_altermagnet": false, "largest_spin_moment_within_a_sphere_μB": 4.15}, "ground_state": {"method": "r²SCAN", "program": "dft", "energy_above_hull_meV_per_atom": 45, "magnetic_order": "antiferromagnetic"}, "notes_on_the_results": {"notes": ["It isn't an altermagnet, since a translation takes one spin's atoms to the other's, which makes the two spins' bands the same at every k-point. None of the orders that were searched is one."]}}